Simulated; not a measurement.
{"material": "amorphous Bi₅₆Ta₄₄ oxide", "nominal_atomic_percent": {"Bi": 19.05, "O": 65.99, "Ta": 14.97}, "how_its_cells_were_made": "The learned potential PET-MAD-S 1.6 cooled 6 melts of about 100 atoms (starting temperature 4200 to 4500 K) at 91 to 99 K/ps, with its pressure corrected to DFT's, to 45% of their starting temperature, and then to 300 K in a few ps. VASP, in r²SCAN+rVV10 without spin, then relaxed each glass's atoms and volume at 0 K. Springs kept the hot anions from pairing. So fast a quench leaves more disorder than a real glass has, and the composition may really crystallise or unmix.", "cell": "Number 3 of 6. One cell's values scatter about the glass's.", "atoms_in_the_cell": {"Bi": 19, "O": 66, "Ta": 15}, "structure": {"method": "A learned potential's quench, last relaxed in r²SCAN+rVV10 by our DFT code.", "cubic_cell_side_angstrom": 11.516, "positions_angstrom": {"Bi": [[6.82, 7.54, 2.27], [3.33, 0.44, 2.64], [7.04, 10.55, 5.17], [0.6, 2.58, 1.1], [5.89, 3.95, 4.58], [10.37, 2.16, 9.05], [4.89, 2.12, 7.53], [2.15, 0.62, 9.98], [5.33, 2.09, 11.14], [11.01, 0.44, 3.69], [3.69, 8.67, 3.59], [9.99, 5.91, 3.64], [8.0, 6.4, 10.79], [4.83, 9.54, 8.02], [11.36, 9.79, 10.87], [2.5, 3.92, 9.82], [8.64, 4.91, 7.16], [8.43, 10.81, 0.89], [0.48, 7.63, 7.58]], "O": [[7.59, 1.14, 4.77], [3.8, 4.25, 7.87], [3.17, 4.91, 5.15], [6.76, 9.13, 0.66], [8.0, 6.9, 6.09], [8.45, 0.37, 10.42], [6.47, 1.85, 9.13], [11.07, 8.14, 4.01], [11.37, 6.59, 1.76], [7.71, 9.62, 8.77], [10.32, 2.44, 3.83], [4.21, 7.43, 5.93], [5.6, 5.43, 6.43], [4.47, 10.19, 2.15], [6.47, 5.93, 3.99], [3.52, 7.08, 8.62], [10.15, 6.62, 10.75], [0.62, 4.48, 0.01], [3.97, 4.89, 2.57], [5.79, 11.38, 7.41], [4.13, 8.82, 10.95], [2.12, 7.0, 3.0], [3.85, 0.17, 0.15], [9.82, 2.89, 6.93], [10.17, 9.22, 8.14], [1.72, 3.7, 2.58], [6.45, 8.58, 6.86], [0.73, 0.02, 0.01], [7.3, 3.38, 6.15], [1.02, 6.72, 9.6], [4.73, 7.49, 1.98], [1.73, 9.34, 9.52], [11.08, 0.2, 8.6], [7.67, 10.95, 3.05], [6.15, 8.5, 4.17], [4.43, 4.2, 11.24], [7.75, 6.87, 8.76], [9.3, 4.56, 5.15], [1.39, 0.8, 4.43], [10.07, 6.83, 7.43], [8.64, 0.4, 7.63], [7.67, 3.13, 3.55], [10.03, 0.62, 5.55], [8.84, 1.38, 1.69], [3.71, 11.08, 4.58], [6.27, 5.87, 0.83], [10.24, 2.54, 11.33], [3.1, 9.82, 6.8], [9.47, 4.53, 1.81], [6.46, 0.23, 0.96], [1.63, 5.93, 6.99], [10.77, 9.48, 1.52], [6.88, 2.83, 1.19], [5.23, 1.49, 3.05], [2.9, 1.12, 6.99], [5.76, 10.83, 10.05], [0.35, 5.33, 4.31], [1.83, 9.7, 2.88], [3.83, 2.15, 9.37], [2.85, 6.36, 11.51], [2.31, 2.32, 11.41], [8.21, 4.3, 10.69], [1.16, 8.19, 0.23], [0.96, 2.44, 9.14], [8.83, 9.66, 6.09], [0.49, 10.53, 6.28]], "Ta": [[5.16, 10.23, 0.28], [6.12, 7.07, 5.59], [8.48, 8.24, 7.6], [2.08, 5.17, 3.63], [7.34, 0.03, 8.97], [2.69, 7.85, 10.16], [0.29, 6.31, 11.43], [8.73, 3.27, 0.73], [0.49, 8.4, 2.48], [10.28, 10.87, 7.08], [7.09, 1.39, 2.75], [2.32, 11.3, 5.9], [3.48, 5.82, 6.9], [9.0, 2.51, 5.21], [4.39, 5.65, 0.98]]}}, "density": {"method": "The volume that VASP's r²SCAN+rVV10 gave after the learned potential's quench.", "known_error": "It was 4% from the measured density (root mean square) in 45 oxide glasses and dense films.", "g_per_cm3": 8.42}, "thermal_conductivity": {"method": "Calculated by the harmonic theory of Allen and Feldman, in r²SCAN+rVV10 without spin, by our plane-wave PAW DFT code. That relaxed the cell's atoms again at its volume, to 0.003 eV/Å, and found its force constants by perturbation theory, at 500 eV and Γ. They were interpolated to 4×4×4 wavevectors, with the long-ranged forces of the Born charges. A mode's diffusivity sums its couplings to the others by the heat flux, and we gave that sum's delta function a Gaussian's standard deviation of 0.94 meV, which is four spacings of the lower half of the modes. The modes have Bose–Einstein statistics, and the structure is frozen at every temperature. Anharmonicity, the long free paths of sound waves, any electrons' heat and a film's interfaces are left out.", "known_error": "It usually reads low, and it failed its check on films. For about 55 bulk oxide glasses at room temperature, it gave a median 0.8 of the measured value, and 0.65 to 1.1 for eight in ten. About a quarter of those were measured as diffusivities, which we multiplied by our own heat capacities. For 19 oxide and nitride films the median was 0.8 too, but that range was 0.5 to 1.6, and it predicted the changes between one laboratory's films no better than assuming none. In–Zn and In–Ga–Zn oxides read 0.45 to 0.75, and no oxide of Hf or Zr could be checked. Other temperatures are nearly unchecked, and the cold values can be much lower still, as Si₃N₄'s was at 100 K.", "cautions": ["Some of these results are doubtful; see the notes after them."], "at_300_k_w_per_m_k": 0.578, "along_x_y_and_z_at_300_k_w_per_m_k": [0.557, 0.613, 0.563], "by_temperature_w_per_m_k": {"100 K": 0.301, "150 K": 0.402, "200 K": 0.48, "250 K": 0.537, "300 K": 0.578, "400 K": 0.629, "500 K": 0.658, "600 K": 0.675}, "notes_on_the_results": {"cautions": ["In this cell, some interpolated modes away from Γ are imaginary, and are left out."]}}, "dielectric_response": {"method": "Perturbation theory in r²SCAN+rVV10 by our DFT code, on a shifted 2×2×2 mesh, with the ions' part from the harmonic modes at Γ. One soft mode can dominate that part in a cell.", "known_error": "These weren't themselves checked against measurements. In 356 oxide cells both constants were a median 2% above those of a method in VASP, whose static constant erred by about 25% against measured oxides. That one was 1.6 to 1.8 times too high for five of nine films with much La or Zr, and only 0.4 to 0.6 of the four highest measured constants, those of Nb₂O₅, SrTa₂O₆, LaLuO₃ and a bismuth borate.", "electronic_dielectric_constant": 4.96, "static_dielectric_constant": 31.2, "mean_born_charges_e": {"Bi": 4.31, "O": -2.62, "Ta": 6.05}}, "run_times": ["r²SCAN+rVV10 relaxation, perturbation theory with a field and Allen–Feldman sums in our DFT code (100 atoms): 657 s on 16 vCPUs (AMD EPYC)."]}